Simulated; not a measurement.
{"formula": "GaTi8N4", "space_group": "I4/m", "property": "surface energy and work function", "of": {"face": "(3 1 0)", "termination": "Ti, with Ti at 0.77 Å beneath it as cut"}, "method": {"name": "r²SCAN on a slab", "program": "dft", "known_error": "In our r²SCAN tests, work functions were 0.2 eV too low on average and up to 0.7 (37 faces of 16 crystals), and five elements' mean surface energies within 21% of measurement; compounds' are untested."}, "notes": ["The surface stress is rough: in our test on one face of a metal, it went from 0.8 to 1.9 N/m with the mesh and the thickness.", "The cut isn't flat, but goes round some atoms.", "The cut breaks 40.4 Ti–Ti (2.86 to 3.44 Å), 8.1 Ga–Ti (2.87 Å) and 8.1 Ti–N (2.03 to 2.07 Å) bonds per nm², for the two new faces together.", "The slab is bare and stoichiometric. A learned potential (PET-OMat) chose its cut and starting positions, from which r²SCAN relaxed it. A reconstruction may have been missed, and no other thickness was tried."], "structure": {"cell": {"a": 10.366, "c": 3.021}, "sites": [["Ga", "2a", 0, 0, 0], ["Ti", "8h", 0.0415, 0.3394, 0], ["Ti", "8h", 0.3161, 0.3537, 0], ["N", "8h", 0.1538, 0.6802, 0]], "relaxed_in": "r²SCAN", "starting_structure": "a calculated one from the Alexandria database", "slab": {"atoms": 52, "thickness_A": 13.1, "surface_cell": {"a": 3.02, "b": 16.46, "gamma": 95.3}}}, "values": {"surface_energy_J_per_m2": 2.07, "work_function_eV": 3.78, "tensile_surface_stress_averaged_over_directions_N_per_m": 1.5, "outer_atoms_move_out_from_slab_middle_A": {"Ti": -0.07}}, "ground_state": {"method": "r²SCAN", "program": "dft", "energy_above_hull_meV_per_atom": 49, "magnetic_order": "none"}, "notes_on_the_results": {"notes": ["The remaining notes are on the crystal's structure and ground state.", "The crystal's relaxation began in space group C2/m with 13 atoms in the primitive cell, and ended within 0.03 Å of the higher symmetry of space group I4/m."]}, "run_times": {"this_property": ["The learned potential PET-OMat, first guess at the structure, which DFT may not use (13 atoms): 8 s on 4 vCPUs (AMD EPYC).", "The learned potential PET-OMat, screening and relaxations of candidate slabs, 3 runs (at most 112 atoms): from 36 s (1 face) to 2.7 min (14 faces) on 16 vCPUs, summing to 4.9 min.", "r²SCAN relaxation in a fixed cell, 4 runs (cell with vacuum): from 74 s (26 atoms, 60 k-points, 6 steps) to 1.9 min (52 atoms, 36 k-points, 7 steps) on 16 vCPUs (AMD EPYC), summing to 6.0 min.", "r²SCAN single point, 8 runs: from 36 s (13 atoms, 1,296 k-points) to 2.3 min (91 atoms, 36 k-points, cell with vacuum) on 16 vCPUs (AMD EPYC), summing to 10 min.", "Together these used 5.7 vCPU-hours.", "These runs were for 4 cuts of its faces together."]}}